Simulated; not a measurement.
{"formula": "Fe0.25In1.75O3", "space_group": "R-3c", "property": "random alloy", "of": {"alloy": "(Fe1-xInx)2O3", "x": 0.875}, "method": {"name": "r²SCAN+U (U = 2.5 eV on Fe) on a special quasirandom cell of 60 atoms, at 0 K and without the entropy of mixing; the gap is HSE06's without spin–orbit coupling, from that cell's highest filled level to its lowest empty one", "program": "The DFT code, and icet 4.0 for the arrangement", "known_error": "In our tests on 44 magnetic insulators of 3d metals, HSE06 missed the measured gap, mostly an edge of absorption, by 0.7 eV on average, and was usually too wide."}, "notes": ["The gap is that of one small arrangement, whose outermost levels may lie on a few atoms, so it can differ in a larger cell.", "r²SCAN+U can choose the wrong magnetic order for an end member, or give one to a crystal that really has none.", "The cell holds only 3 Fe atoms, so it is a rough stand-in for a random alloy.", "The distances are means over each shared site's 6 nearest atoms.", "The formation energy is relative to Fe's fitted energy, tetragonal In and O₂'s fitted energy."], "values": {"band_gap_eV": 2.76, "mixing_energy_meV_per_atom": 18.7, "interaction_parameter_eV_per_shared_site": 0.429, "formation_energy_eV_per_atom": -1.873, "net_spin_moment_μB_per_atom": null, "mean_sizes_of_spin_moments_in_atomic_spheres_μB": {"Fe": 3.98}, "density_g_per_cm3": 7.02, "volume_Å3_per_atom": 12.43, "volume_above_vegards_law_percent": 0.2, "mean_nearest_neighbour_distances_Å": {"Fe–O": 2.09, "In–O": 2.19}}, "structure": {"cell": {"a": 5.456, "c": 14.467}, "sites": [[{"Fe": 0.125, "In": 0.875}, "12c", 0, 0, 0.1429], ["O", "18e", 0.2977, 0, 0.25]], "relaxed_in": "r²SCAN+U", "starting_structure": "one between the relaxed Fe2O3 and In2O3, both begun in the structure of Fe2O3, which is a measured one from the Crystallography Open Database"}, "ground_state": {"method": "r²SCAN+U", "program": "dft", "energy_above_hull_meV_per_atom": 37}, "notes_on_the_results": {"notes": ["Among measured and predicted phases the hull is of In2O3 (Ia-3) and Fe2O3 (R-3c), and lies 18 meV per atom below the end members in this structure, from which the mixing energy is taken.", "The cell's spins were started in the antiferromagnetic order that was found for Fe2O3. No other start was tried, so a lower state may exist, and a real alloy's spins may be disordered. The mixing energy is taken from each end member's own lowest state, which for In2O3 has no moments.", "The cell's net moment of 0.08 μB per atom doesn't count as a value, since it depends on how this one arrangement shares the atoms between the two directions of spin.", "The structure is the supercell's average, in Fe2O3's symmetry, and the atoms lie up to 0.16 Å from its sites. A learned potential took the relaxation's first steps, and DFT finished it."]}, "run_times": {"this_property": ["r²SCAN+U single point, 18 runs: from 4 s (10 atoms, 108 k-points, spin-polarised, light settings) to 15 s (10 atoms, 432 k-points, spin-polarised) on 4 vCPUs, summing to 2.4 min.", "r²SCAN+U relaxation (10 atoms, 108 k-points, spin-polarised, 5 steps): 8 s on 4 vCPUs (Intel Xeon 6975P-C).", "r²SCAN+U relaxation (10 atoms, 108 k-points, spin-polarised, 6 steps): 4 s on 16 vCPUs (AMD EPYC 9R45).", "r²SCAN+U single point with band energies, 3 runs (10 atoms, 432 k-points, spin-polarised): from 12 s (bands at 61 k-points) to 25 s (bands at 94 k-points) on 4 vCPUs, summing to 59 s.", "The learned potential PET-MAD, first guess at the structure, which DFT may not use (10 atoms): 13 s on 4 vCPUs (AMD EPYC).", "r²SCAN single point, 2 runs (10 atoms): 9 s (4×4×4 k-mesh, spin-polarised) and 10 s (7×7×7 k-mesh) on 4 vCPUs (Intel Xeon).", "r²SCAN relaxation (10 atoms, 4×4×4 k-mesh, 4 steps): 8 s on 4 vCPUs (Intel Xeon).", "r²SCAN single point with band energies, 3 runs (10 atoms, 7×7×7 k-mesh): from 11 s (bands at 19 k-points) to 15 s (bands at 61 k-points) on 4 vCPUs (Intel Xeon), summing to 38 s.", "The learned potential PET-OMat, relaxations of the shaken end members, with the choice of their supercell (60 atoms): 21 s on 4 vCPUs (AMD EPYC).", "icet and the learned potential PET-OMat, search for a special quasirandom structure, and its relaxation to start DFT from (60 atoms): 22 s on 4 vCPUs (AMD EPYC).", "r²SCAN+U relaxation (60 atoms, 3×3×3 k-mesh, spin-polarised, 4 steps): 2.6 min on 16 vCPUs (Intel Xeon).", "r²SCAN+U single point (60 atoms, 4×4×4 k-mesh, spin-polarised): 1.8 min on 16 vCPUs (AMD EPYC).", "r²SCAN+U single point with band energies, 2 runs (60 atoms, 4×4×4 k-mesh, spin-polarised): 2.5 min (bands at 29 k-points) and 3.9 min (bands at 68 k-points) on 16 vCPUs (AMD EPYC).", "HSE06 single point (60 atoms, 8 k-points, spin-polarised): 2.7 min on 32 vCPUs (Intel Xeon).", "Together these used 4.7 vCPU-hours.", "Its runs, timed or not, include those on its pure end members."]}}